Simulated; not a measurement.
{"formula": "GaAl3P4", "space_group": "P-43m", "property": "a dopant's or impurity's charge states, levels and formation energy", "of": {"defect": "interstitial H"}, "series": ["Guests between the atoms in GaAl3P4 (P-43m)", "H between the atoms in different crystals"], "results": {"r²SCAN": {"method": {"name": "r²SCAN supercell at one k-point, searched from several starting structures in PBEsol, corrected for its size, and set against HSE06's band edges, with the energies of the states that are stable or nearly so from a larger supercell of 96 atoms", "program": "VASP 6.6.1 for the supercells and the alignment of the band edges, and our DFT code for the host's permittivities, gap in HSE06 and competing phases, with our own scripts for the search, the relaxations and the size correction", "known_error": "As it's run here, 10 levels of interstitial hydrogen were 0.07 eV from measured ones on average, or 25% of their mean depth, and mostly too deep. The tests of the method as it's run here weren't blind: the calculation, and our rules for which values count, were refined after results on those cases had been seen, though nothing was fitted to them. With earlier builds and no larger supercell, a blind test passed our mark on hydrogen in eight semiconductors, whose depths were 0.07 eV from measured ones on average (17% of the mean depth). Formation energies were checked only for 8 interstitial 3d metals in Si, and were 0.43 eV (16%) from measured ones on average, and mostly too low.", "formation_energies": "They are VASP's, all raised by 0.02 eV, which is our DFT code's difference from it on single points at a charge of +1, each with its own elements. That is because VASP's PAW files here are lighter."}, "values": {"host_band_gap_in_HSE06_eV": 2.31, "stable_charges": [1, -1], "transition_levels": [{"charges": "+1/-1", "above_valence_band_eV": 1.38, "below_conduction_band_eV": 0.92}], "formation_energy_with_fermi_level_at_valence_band_top_eV": {"+1": 0.81, "-1": 3.58}, "formation_energy_with_fermi_level_in_mid_gap_eV": 1.96, "growth_for_these_energies": {"favours_the_defect": "most", "chemical_potentials_from_elements_at_0_K_eV": {"H": -0.71}, "in_equilibrium_with": ["H₂ gas at 1000 K and 1 bar"]}}, "bader_charges": {"method": "Bader's partition of r²SCAN's density in our DFT code, on VASP's structures and spins, in units of e. They are usually much smaller than formal charges.", "by_the_cell's_charge": {"+1": {"guest": -0.55, "nearest_neighbours": [{"element": "P", "count": 1, "mean_charge": -0.98, "in_the_perfect_crystal": -1.89}]}, "−1": {"guest": -0.78, "nearest_neighbours": [{"element": "Al", "count": 3, "mean_charge": 2.23, "in_the_perfect_crystal": 2.21}]}}}, "second_code": {"method": "Our DFT code repeated the stable states in r²SCAN as single points on VASP's structures and spins, with its own PAW files and its own energies of the elements. It then searched each for a lower electronic state, with the spin free and the atoms held. The structures, the band edges, any change in a larger supercell and any hydrogen-like estimate are taken from the first calculation, so those aren't checked.", "levels_above_valence_band": {"(+1/−1)": {"VASP_eV": 1.38, "dft_eV": 1.38, "difference_as_percent_of_the_gap": -0.4}}, "formation_energy_from_the_elements_in_mid_gap": {"VASP_eV": 1.23, "dft_eV": 1.25, "difference_as_percent": 2.0}, "search_by_charge": {"+1": "It found no state more than 0.05 eV lower.", "−1": "It found no state more than 0.05 eV lower."}}, "g0w0": {"method": "Our DFT code ran G₀W₀ from r²SCAN, without spin–orbit coupling, on the host's own cell, with a k-mesh of 3×3×3, and on the defect's closed shells, with the supercell's 48 sites and one k-point. A closed shell's quasiparticle gives the level with the atoms held, and our own code corrects that for the cell's size, taking its charge as a point. VASP's energy of the relaxation that follows is added where an electron leaves, and subtracted where one arrives. A level that takes several electrons at once is the mean of its steps. These levels weren't converged in the cell's size or checked against measurements, and a d or f level can depend strongly on the functional from which G₀W₀ starts.", "host's_gap_eV": 2.62, "levels": {"(+1/−1)": {"r²SCAN's_level_as_percent_of_HSE06's_gap": 60, "G₀W₀'s_level_above_its_valence_band_eV": 1.52, "as_percent_of_its_gap": 58, "steps": [{"from_charge": 1, "to_charge": 0, "G₀W₀'s_level_with_the_atoms_held_eV": 2.36, "r²SCAN's_relaxation_energy_eV": 0.12, "change_in_a_larger_supercell_eV": -0.02}, {"from_charge": -1, "to_charge": 0, "G₀W₀'s_level_with_the_atoms_held_eV": 0.35, "r²SCAN's_relaxation_energy_eV": 0.49, "change_in_a_larger_supercell_eV": -0.01}]}}}}, "HSE06": {"method": {"name": "HSE06 supercell at one k-point, with the atoms relaxed from where r²SCAN left them after a search in PBEsol, and corrected for its size, with r²SCAN's changes of energy in a larger supercell of 96 atoms", "program": "Our DFT code, after the semilocal runs in VASP 6.6.1, with our own scripts for the search, the relaxations and the size correction", "known_error": "As it's run here, 10 levels of interstitial hydrogen were 0.06 eV from measured ones on average, or 23% of their mean depth. The tests of the method as it's run here weren't blind: the calculation, and our rules for which values count, were refined after results on those cases had been seen, though nothing was fitted to them. With an earlier build of VASP, no larger supercell and the atoms held, a blind test passed our mark on hydrogen in eight semiconductors, whose depths were 0.09 eV from measured ones on average (20% of the mean depth)."}, "values": {"host_band_gap_eV": 2.31, "stable_charges": [1, -1], "transition_levels": [{"charges": "+1/-1", "above_valence_band_eV": 1.36, "below_conduction_band_eV": 0.94}]}}, "DD-RSH-CAM": {"method": {"name": "DD-RSH-CAM supercell at one k-point, with the atoms relaxed from where r²SCAN left them after a search in PBEsol, and corrected for its size, with r²SCAN's changes of energy in a larger supercell of 96 atoms", "program": "Our DFT code, after the semilocal runs in VASP 6.6.1, with our own scripts for the search, the relaxations and the size correction", "known_error": "As it's run here, 10 levels of interstitial hydrogen were 0.18 eV from measured ones on average, or 67% of their mean depth, and mostly too deep. We count that as a miss. The tests of the method as it's run here weren't blind: the calculation, and our rules for which values count, were refined after results on those cases had been seen, though nothing was fitted to them. With an earlier build of VASP, no larger supercell and the atoms held, a blind test passed our mark on hydrogen in eight semiconductors, whose depths were 0.13 eV from measured ones on average (29% of the mean depth)."}, "values": {"host_band_gap_eV": 2.45, "stable_charges": [1, -1], "transition_levels": [{"charges": "+1/-1", "above_valence_band_eV": 1.46, "below_conduction_band_eV": 0.99}]}}}, "agreement": "The functionals r²SCAN, HSE06 and DD-RSH-CAM agree that this defect can turn positive (a donor level) or negative (an acceptor level), and that it is stable at a charge of +1 and −1. A level counts here however deep it is, and needn't dope the crystal. The one level that can be compared is (+1/−1): r²SCAN, HSE06 and DD-RSH-CAM put it 60%, 59% and 60% of the way up their gaps, and differ by 1% of the gap. These results aren't independent: the hybrids start from r²SCAN's structures and spins, or from each other's, and try no other charge, and r²SCAN takes HSE06's band edges.", "formation_energy_from_the_elements_in_mid_gap": {"about": "The guest comes from its element at 0 K, and any atom that it replaces returns to its own, so no compound limits their chemical potentials. The Fermi level is in the middle of HSE06's gap, and each method has its own lowest charge there. The elements have r²SCAN's structures and magnetic orders in each method, but for weak moments and moves worth under 0.05 eV, and any change that r²SCAN found in a larger supercell is added in each. Unless it's noted otherwise, the r²SCAN and rev-vdW-DF2 values are VASP's, shifted by our DFT code's difference from it on single points in r²SCAN. The HSE06 value comes from the same code and supercells as its levels, with no dispersion forces. The rev-vdW-DF2 value comes from single points in VASP on r²SCAN's structures and spins, at each charge within 0.5 eV of the lowest in r²SCAN. HSE06's and rev-vdW-DF2's formation energies haven't been checked against measurements.", "r²SCAN": {"program": "VASP, shifted towards our DFT code", "charge": 1, "energy_eV": 1.25}, "HSE06": {"program": "our DFT code", "charge": 1, "energy_eV": 1.26, "by_charge_with_fermi_level_at_valence_band_top_eV": {"+1": 0.11, "−1": 2.83}}, "rev-vdW-DF2": {"program": "VASP, shifted towards our DFT code", "charge": 1, "energy_eV": 1.3}, "agreement": {"on_the_sign": "they agree", "spread_eV": 0.05, "spread_as_percent_of_the_mean_size": 4}}, "explaining_quantities": {"about": "These are for the first supercell, and the charges that came out stable, except those whose energy is only an estimate. Each functional relaxes from the last one's structure, and stops once it's predicted to gain under 8 meV more (16 in r²SCAN, after its first step), so distances may be a few hundredths of an Å off its own minimum, or still the last one's. One k-point can split bonds that should be equal, by as much as 6% for a soft centre in a narrow gap, and so a splitting of that size doesn't show a real distortion. A guest's move off its site may be false too. Orbitals are Kohn–Sham ones at the supercell's one k-point, which misses the band edges, and count from that functional's own valence-band top with no correction for the cell's charge, so they aren't transition levels. The nearest atoms needn't all be bonded.", "host_band_edges_on_r²SCAN's_structure_with_the_mean_potentials_aligned": {"r²SCAN": {"valence_band_top_eV": 0.0, "conduction_band_bottom_eV": 1.94}, "HSE06": {"valence_band_top_eV": -0.29, "conduction_band_bottom_eV": 2.02}}, "host_static_permittivity_in_r²SCAN_principal_values": [10.0, 10.0, 10.0], "r²SCAN": {"moments_and_shares": "within VASP's atomic spheres", "by_charge": {"+1": {"nearest_atoms_Å": {"P": [1.41], "Ga": [1.9], "Al": [2.9, 3.04]}, "largest_move_of_a_host_atom_Å": 0.57, "the_cell's_moment_μB": 0, "highest_filled_orbital": {"eV": -0.57, "percent_on_the_guest": 0}, "lowest_empty_orbital": {"eV": 1.93, "percent_on_the_guest": 3}}, "-1": {"nearest_atoms_Å": {"Al": [1.95, 1.98, 2.12], "P": [2.69]}, "largest_move_of_a_host_atom_Å": 0.31, "the_cell's_moment_μB": 0, "highest_filled_orbital": {"eV": 0.02, "percent_on_the_guest": 28}, "lowest_empty_orbital": {"eV": 2.41, "percent_on_the_guest": 0}}}}, "HSE06": {"moments_and_shares": "Hirshfeld's and Voronoi's, in our DFT code", "by_charge": {"+1": {"nearest_atoms_Å": {"P": [1.43, 3.05], "Ga": [1.91], "Al": [2.91]}, "largest_move_of_a_host_atom_Å": 0.59, "the_cell's_moment_μB": 0, "highest_filled_orbital": {"eV": -0.61, "percent_on_the_guest": 0}, "lowest_empty_orbital": {"eV": 2.35, "percent_on_the_guest": 8}}, "-1": {"nearest_atoms_Å": {"Al": [1.96, 2.0, 2.13], "Ga": [2.62]}, "largest_move_of_a_host_atom_Å": 0.33, "the_cell's_moment_μB": 0, "highest_filled_orbital": {"eV": -0.07, "percent_on_the_guest": 26}, "lowest_empty_orbital": {"eV": 2.82, "percent_on_the_guest": 0}}}}, "DD-RSH-CAM": {"moments_and_shares": "Hirshfeld's and Voronoi's, in our DFT code", "by_charge": {"+1": {"nearest_atoms_Å": {"P": [1.41], "Ga": [1.91], "Al": [2.9, 3.04]}, "largest_move_of_a_host_atom_Å": 0.59, "the_cell's_moment_μB": 0, "highest_filled_orbital": {"eV": -0.6, "percent_on_the_guest": 0}, "lowest_empty_orbital": {"eV": 2.56, "percent_on_the_guest": 7}}, "-1": {"nearest_atoms_Å": {"Al": [1.95, 1.99, 2.13], "Ga": [2.64]}, "largest_move_of_a_host_atom_Å": 0.32, "the_cell's_moment_μB": 0, "highest_filled_orbital": {"eV": -0.06, "percent_on_the_guest": 26}, "lowest_empty_orbital": {"eV": 2.99, "percent_on_the_guest": 0}}}}}, "structure": {"host": {"relaxed_in": "r²SCAN", "relaxed_by": "our DFT code", "cell": {"a": 5.473}, "sites": [["Ga", "1a", 0, 0, 0], ["Al", "3c", 0, 0.5, 0.5], ["P", "4e", 0.2502, 0.2502, 0.2502]], "starting_structure": "an ordered model of a disordered alloy, made by putting other elements into a structure from the Materials Project or the Crystallography Open Database and relaxing it with the learned potential PET-OMat"}, "defect_in_r²SCAN": {"supercell_vectors_Å": [[-5.473, -5.473, 5.473], [-5.473, 5.473, 5.473], [-5.473, 0.0, -10.945]], "the_16_nearest_atoms_from_the_guest_by_charge_Å": {"+1": [["P", -0.7, 0.94, -0.78], ["Ga", 1.22, -0.93, 1.12], ["Al", -1.95, -0.63, -2.05], ["Al", -1.93, 2.19, 0.82], ["P", -0.5, -2.03, 2.21], ["Al", 0.92, 2.18, -2.01], ["P", 2.3, -2.03, -0.6], ["P", 2.3, 0.78, 2.2], ["P", -3.22, -1.97, -0.58], ["P", -0.48, -1.98, -3.32], ["Al", -1.85, -3.36, 0.76], ["P", -3.23, 0.76, 2.16], ["Al", 0.86, -3.36, -1.94], ["Al", -1.86, -0.6, 3.53], ["P", 2.26, 0.76, -3.32], ["P", -0.48, 3.49, 2.15]], "-1": [["Al", 1.29, 1.01, 1.05], ["Al", -1.07, 1.03, -1.31], ["Al", -1.12, -1.42, 1.11], ["P", 0.16, 2.68, -0.17], ["Ga", 1.54, -1.59, -1.54], ["P", 0.13, -0.21, 2.7], ["P", -2.71, -0.21, -0.15], ["P", 2.9, -0.21, -0.18], ["P", 0.18, -0.21, -2.9], ["P", 0.16, -2.95, -0.17], ["Al", -1.23, 3.95, 1.22], ["Al", -4.0, 1.18, 1.22], ["Al", -1.22, 1.18, 4.0], ["P", -2.56, 2.51, 2.56], ["P", 2.79, 2.45, 2.51], ["P", -2.53, 2.45, -2.81]]}}}, "notes": {"on all the methods": ["Charges from +1 to −1 were calculated, in a supercell of 48 atoms whose images lie 9.5 Å apart. There, at one mean-value k-point, away from Γ, VASP relaxed 92 defect structures with PBEsol, and then, with r²SCAN, the best at each charge that the defect held. A relaxation stops, often at its first step in the second functional, once it is predicted to gain under 4 meV more in the first or 8 meV in the second (16 after its first step), and that gain is counted. One that runs out of steps may have up to 50 meV left. The size correction (after Kumagai and Oba) uses a static permittivity of 10.0. Of the structures in PBEsol, 72 began from random places, at charges of +1, 0 and −1. An earlier best structure at each such charge was also relaxed further in PBEsol, towards a tolerance of 0.2 meV. Where PBEsol left other forms near the best there, the lowest few were relaxed in r²SCAN too. Last, two in PBEsol began from the best structure of a nearby charge. That stage, with its finds carried to nearby charges, lowered the first supercell's own state by 0.16 eV at +1.", "Only its likeliest places and some random ones were calculated, so a lower one may have been missed.", "Only the nearest neighbours are listed, so longer bonds may be left out.", "Every value leaves out spin–orbit coupling, which in r²SCAN narrows the host's gap by 0.02 eV (1%).", "The host was relaxed with its symmetry kept. On a coarser k-mesh that both codes took, VASP's gap with the supercell's PAW files differs from our DFT code's in HSE06 by +0.003 eV (+0.1%), and in DD-RSH-CAM by +0.009 eV (+0.4%).", "DD-RSH-CAM's share of exact exchange comes from the electronic permittivity in r²SCAN, and wasn't made self-consistent. Fitted to the screening in the random-phase approximation on r²SCAN's bands, its inverse range is 1.24 Å⁻¹.", "The search can still miss a lower structure. In 91 settled defects of a random sample, twelve further random starting structures at each charge that they held lowered the least energy at some Fermi level by over 0.1 eV in 11, in r²SCAN's first supercell. The median of those falls was 0.4 eV (17% of the gap), and the largest 1.9 eV. Counting unstable charges too, 27 of 424 states fell by over 0.1 eV. This record's search had one more round than was tested there, and how often that still misses a structure wasn't measured.", "At a charge of +1, the search's last stage replaced its earlier state, for a gain of under 0.5 eV. That earlier state could still be the lower in a larger supercell or a hybrid.", "To scale any error here, 0.1 eV is 4.3% of this crystal's gap in HSE06. The tests and other runs of ours that the methods' notes cite mostly used earlier builds of the programs."], "on r²SCAN": ["Aligned by the mean electrostatic potential, HSE06's valence-band top lies 0.29 eV below r²SCAN's, and its conduction-band bottom 0.08 eV above r²SCAN's, whose gap is 1.94 eV with the supercell's settings. Unless it is said below, a deep level stays put while those edges move, so its depth changes by that edge's shift.", "With r²SCAN, VASP also relaxed the states that are stable or nearly so in a larger supercell, of 96 atoms whose images lie 13.4 Å apart, and corrected them likewise. That changed their energies by 0.00 eV at +1, −0.02 eV at 0, +0.04 eV at 0 with the electron trapped and −0.03 eV at −1. The results include those changes, while the structures and the relaxation that follows a capture are the first cell's. Any other charge takes the change of the nearest one that was repeated without a trapped carrier. Counting from the valence-band top, the first cell alone gave (+1/−1) at 1.40 eV.", "The level (+1/−1) takes more than one electron at once (negative U), and there the charge 0 lies 0.41 eV higher with its electron self-trapped (and its self-interaction taken out).", "At a charge of +1, it has 1 P at 1.41 Å. At a charge of −1, it has 3 Al at 1.95 to 2.12 Å.", "The following capture's numbers are only for information, and aren't settled, since one of its two states is never stable. At a charge of 0 the defect can capture a hole from the valence-band top, which frees 1.79 eV. The atoms then move, by 1.7 amu^½ Å in mass-weighted distance, and give 0.35 eV to phonons, so the emission peaks at 1.43 eV. Of that relaxation, 0.05 eV is the correction for the cell's size, mostly for the ions' polarisation beyond it. The motion and its forces are only those within the cell. By the forces that set off that motion, the phonons' mean energy is 172 meV, and so the Huang–Rhys factor is 2.1. That makes the band 0.58 eV wide at half its height in the cold, and 0.58 eV at 300 K. The two states' parabolas cross 1.5 eV up, which is the classical barrier to capture without light. Any error in HSE06's gap passes into these energies. This capture is at the level (+1/0), 1.79 eV above the valence-band top and 0.52 eV below the conduction-band bottom. That isn't among the levels above, since the state at a charge of 0 misses being stable by 0.41 eV where it comes nearest. In that state the electron traps itself. 32% of its orbital is on one Ga, with 29% on one P and 6% on one H nearby. The Ga's 3 bonds to P, of 2.31 Å, lengthen by 0.03 Å. Another bond of 1.41 Å, between one H and one P, lengthens by 0.17 Å.", "With the Fermi level at the valence-band top, the formation energy is 2.60 eV at a charge of 0. By these runs that charge is never stable.", "H₂ is taken as no richer than at 1000 K and 1 bar, and all else is at 0 K.", "The chemical potentials rest on energies at 0 K in r²SCAN, by our DFT code, of the elements, the host and any competing phases, each relaxed within its symmetry and searched for lower magnetic states in small cells. Those phases were picked from lists of known and predicted crystals by earlier calculations and learned potentials' estimates, so one may have been missed. Unmeasured cells that seem to be only the host with a little of the guest weren't counted."], "on HSE06": ["Our DFT code then relaxed the perfect cell and four of the defect's structures in HSE06, on the same lattice. The perfect cell's atoms hardly moved. The valence-band top and the gap of 2.31 eV are HSE06's by our DFT code for the crystal's own cell, whose atoms were relaxed likewise, but on a k-mesh and with its symmetry kept. That hardly changed the gap.", "At each structure's end our DFT code searched for a lower electronic state, with the net spin free. The atoms were held in that search, so it can miss a state that is lower only once they have moved. For the states that count it found none more than 0.03 eV lower.", "With r²SCAN, VASP also relaxed the states that are stable or nearly so in a larger supercell, of 96 atoms whose images lie 13.4 Å apart, and corrected them likewise. That changed their energies by 0.00 eV at +1, +0.04 eV at 0 and −0.03 eV at −1. HSE06 wasn't run in that cell, and its energies at those charges are given the same changes. Any other charge takes the change of the nearest one that was repeated without a trapped carrier. Where its own electron is spread and not trapped, that state takes the change of the one without it.", "As the Fermi level rises through the gap, the defect's charge goes from +1 to −1. (+1/−1) lies 1.36 eV above the valence-band top and 0.94 eV below the conduction-band bottom. It takes more than one electron at once (negative U), and there the charge 0 lies 0.67 eV higher.", "Counting from the valence-band top, the study from r²SCAN's energies, in the same gap, has (+1/−1) at 1.38 eV.", "At a charge of +1, it has 1 P at 1.43 Å. At a charge of −1, it has 3 Al at 1.96 to 2.13 Å.", "The defect's own relaxation in HSE06 gained 0.00 eV at +1, 0.01 eV at 0 and 0.01 eV at −1.", "From H₂ gas at 1000 K and 1 bar, whatever else that would form, H⁺ costs 0.82 eV with the Fermi level at the valence-band top."], "on DD-RSH-CAM": ["Our DFT code then relaxed the perfect cell and four of the defect's structures in DD-RSH-CAM, on the same lattice. The perfect cell's atoms moved by up to 0.01 Å, which gained 0.01 eV, and the defect's structures were given the same moves beforehand. The valence-band top and the gap of 2.45 eV are DD-RSH-CAM's by our DFT code for the crystal's own cell, whose atoms were relaxed likewise, but on a k-mesh and with its symmetry kept. That hardly changed the gap. DD-RSH-CAM's share of exact exchange falls from 100% at short range to 13% at long range, which is the inverse of the crystal's electronic permittivity, and is half way between at 0.4 Å.", "At each structure's end our DFT code searched for a lower electronic state, with the net spin free. The atoms were held in that search, so it can miss a state that is lower only once they have moved. For the states that count it found none more than 0.03 eV lower.", "With r²SCAN, VASP also relaxed the states that are stable or nearly so in a larger supercell, of 96 atoms whose images lie 13.4 Å apart, and corrected them likewise. That changed their energies by 0.00 eV at +1, +0.04 eV at 0 and −0.03 eV at −1. DD-RSH-CAM wasn't run in that cell, and its energies at those charges are given the same changes. Any other charge takes the change of the nearest one that was repeated without a trapped carrier. Where its own electron is spread and not trapped, that state takes the change of the one without it.", "As the Fermi level rises through the gap, the defect's charge goes from +1 to −1. (+1/−1) lies 1.46 eV above the valence-band top and 0.99 eV below the conduction-band bottom. It takes more than one electron at once (negative U), and there the charge 0 lies 0.69 eV higher.", "Counting from the valence-band top, the study from r²SCAN's energies, in HSE06's gap of 2.3 eV, has (+1/−1) at 1.38 eV. That puts (+1/−1) 0.92 eV below HSE06's conduction-band bottom.", "At a charge of +1, it has 1 P at 1.41 Å. At a charge of −1, it has 3 Al at 1.95 to 2.13 Å.", "The defect's own relaxation in DD-RSH-CAM gained 0.00 eV at +1, 0.01 eV at 0 and 0.01 eV at −1.", "From H₂ gas at 1000 K and 1 bar, whatever else that would form, H⁺ costs 0.73 eV with the Fermi level at the valence-band top."]}, "run_times": ["HSE06 single point, with a search for lower states, in our DFT code (48 atoms): 144 s on 8 vCPUs (Intel Xeon).", "HSE06 relaxation, with a search for lower states, in our DFT code, 5 runs (48 to 49 atoms): 74 to 397 s each on 8 vCPUs (AMD EPYC, Intel Xeon).", "HSE06 band edges of the host in our DFT code, 2 runs (8 atoms): 9 to 21 s each on 16 vCPUs (AMD EPYC, Intel Xeon).", "HSE06 relaxation of the host's own cell in our DFT code (8 atoms): 13 s on 8 vCPUs (AMD EPYC).", "DD-RSH-CAM single point, with a search for lower states, in our DFT code (48 atoms): 184 s on 8 vCPUs (AMD EPYC).", "DD-RSH-CAM relaxation, with a search for lower states, in our DFT code, 5 runs (48 to 49 atoms): 105 to 587 s each on 8 vCPUs (AMD EPYC, Intel Xeon).", "DD-RSH-CAM band edges of the host in our DFT code, 2 runs (8 atoms): 12 to 27 s each on 16 vCPUs (AMD EPYC, Intel Xeon).", "DD-RSH-CAM relaxation of the host's own cell in our DFT code (8 atoms): 17 s on 8 vCPUs (AMD EPYC).", "HSE06 single point of a reference in our DFT code (2 atoms): 5 s on 8 vCPUs (AMD EPYC).", "DD-RSH-CAM single point of a reference in our DFT code (2 atoms): 12 s on 8 vCPUs (AMD EPYC).", "r²SCAN single point, with a search for lower states, in our DFT code, 3 runs (48 to 49 atoms): 29 to 36 s each on 8 vCPUs (AMD EPYC).", "r²SCAN single point of a reference in our DFT code (2 atoms): 4 s on 8 vCPUs (AMD EPYC).", "G₀W₀ of the host in our DFT code (8 atoms): 8 s on 16 vCPUs (AMD EPYC).", "G₀W₀ of a doped supercell in our DFT code, 2 runs (49 atoms): 30 to 33 s each on 16 vCPUs (AMD EPYC)."]}